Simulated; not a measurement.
{"formula": "Na2PbCeBr8", "space_group": "P2/m", "property": "relaxed structure and formation energy", "method": {"name": "r²SCAN+rVV10", "program": "dft", "known_error": "On compounds with a large volume per atom in our tests, it missed measured formation enthalpies by 0.06 eV per atom and volumes by 1.7% on average. Its competing phases and elements may have used any of our builds. Put on one zero, their energies agreed within 0.13 meV per atom in nine of ten, but about one magnetic run in fifty ended in another state."}, "notes": ["A learned potential took the relaxation's first steps, and DFT finished it. No distortion of lower symmetry was looked for, except any that an order of spins or orbitals brings, so the crystal may be unstable against one.", "The values with spin–orbit coupling rest on a further run, with no atom moved. All the others leave it out. In our tests on four compounds of Pb, formation energies lay 0.12 eV per atom below measured enthalpies on average without the coupling, and 0.03 below with it.", "The hull is built from a list of measured and predicted phases of these elements, in the same method. Most of those were relaxed by a learned potential and then loosely by DFT, which in a few left the potential's cell as it was.", "Without spin–orbit coupling, which lowers free atoms of Tl, Pb, Bi and Po, the cohesive energy is too high.", "A label such as Br1 counts that element's sites, in the structure's order.", "The formation energy is relative to bcc Na, fcc Pb, fcc Ce and solid Br₂.", "Our list of phases has no other structure of this formula, so none was compared.", "r²SCAN leaves the 4f electron of trivalent Ce at the Fermi level, which can make an insulator a metal. A partly filled 4f shell has several states in r²SCAN, and a calculation can end in one that is up to 0.1 eV per atom above the lowest.", "Without spin–orbit coupling, the gap in r²SCAN+rVV10 of a compound of Pb, Bi or Po can be far wider than the real one, as it is in PbTe and Bi₂Te₃."], "caution": "Some of these results are doubtful; see the notes after them.", "structure": {"cell": {"a": 6.558, "b": 8.795, "c": 6.923, "beta": 91.98}, "sites": [["Na", "2i", 0, 0.2413, 0], ["Pb", "1g", 0.5, 0, 0.5], ["Ce", "1h", 0.5, 0.5, 0.5], ["Br", "2m", 0.2425, 0, 0.1499], ["Br", "2n", 0.251, 0.5, 0.1668], ["Br", "4o", 0.2579, 0.2701, 0.6523]], "relaxed_in": "r²SCAN+rVV10", "before_relaxation": {"source": "a calculated one from the Alexandria database", "space_group": "P2/m", "cell": {"a": 6.831, "b": 8.958, "c": 7.139, "beta": 93.53}, "sites": [["Na", "2i", 0, 0.2411, 0], ["Pb", "1g", 0.5, 0, 0.5], ["Ce", "1h", 0.5, 0.5, 0.5], ["Br", "2m", 0.2295, 0, 0.1632], ["Br", "2n", 0.2397, 0.5, 0.1809], ["Br", "4o", 0.2778, 0.2715, 0.6568]]}}, "values": {"formation_energy_eV_per_atom": -1.55, "energy_above_hull_meV_per_atom": 44, "cohesive_energy_eV_per_atom": 3.35, "band_gap_eV": 0.26, "gap_is_direct": true, "least_direct_gap_eV": 0.26, "density_g_per_cm3": 4.3, "volume_Å3_per_atom": 33.25, "magnetic_order": "none", "formation_energy_with_spin_orbit_eV_per_atom": -1.528, "band_gap_with_spin_orbit_eV": 0.2, "least_direct_gap_with_spin_orbit_eV": 0.22, "dimensions_of_bonding": 3, "is_polar": false, "nearest_neighbours_Å": {"Ce–Br": 2.78, "Na–Br": 2.83, "Pb–Br": 2.91}, "neighbours": {"Na": "6 Br (2 at 2.83, 2 at 3.00 and 2 at 3.01 Å) [NaBr₆ octahedron, angles 82 to 98°]", "Pb": "6 Br (2 at 2.91 and 4 at 3.06 Å) [PbBr₆ octahedron, angles 78 to 102°]", "Ce": "6 Br (2 at 2.78 and 4 at 2.80 Å) [CeBr₆ octahedron]", "Br1": "2 Na at 2.83 Å and 1 Pb at 2.91 Å", "Br2": "1 Ce at 2.78 Å and 2 Na at 3.01 Å", "Br3": "1 Ce at 2.80 Å, 1 Na at 3.00 Å and 1 Pb at 3.06 Å"}, "lowest_mixture_of_other_formulas": [{"formula": "CeBr4", "space_group": "I4_1/a", "share_of_atoms": 0.417, "formation_energy_eV_per_atom": -1.754, "structure_is_by_analogy": true}, {"formula": "NaBr", "space_group": "Fm-3m", "share_of_atoms": 0.333, "formation_energy_eV_per_atom": -1.8, "structure_is_from": "the Materials Project"}, {"formula": "PbBr2", "space_group": "Pnma", "share_of_atoms": 0.25, "formation_energy_eV_per_atom": -1.055, "structure_is_from": "the Materials Project"}], "energy_above_that_mixture_meV_per_atom": 44}, "notes_on_the_results": {"notes": ["With a gap as narrow as this crystal's, r²SCAN+rVV10 can put the wrong valley lowest, as it does in Ge.", "Through its 6 Br, Na shares edges with 2 Na, and corners with 4 Pb and 4 Ce. Through its 6 Br, Pb shares edges with 2 Ce, and corners with 8 Na. Through its 6 Br, Ce shares edges with 2 Pb, and corners with 8 Na.", "No moments survive from a start with parallel spins.", "The band gap is direct, at the zone-boundary point k = (0.5, 0.5, 0). The conduction bands are as low at the zone-boundary point k = (0.5, 0, −0.5), to within 0.01 eV. Here k is in the reciprocal axes of the conventional cell.", "Spin–orbit coupling changes the gap by at most a third, and on average narrows the direct gaps by under a third of the least one, so the bands are taken not to be inverted by it.", "Its Ce comes out tetravalent, with no moment, which is doubtful in a compound without N, O, F or Cl: in our tests Ce was trivalent in all 30 such compounds that had a gap and a measured structure, though most of their formulas ask for that. So the real crystal, if it exists, may have moments on Ce, and then a narrower gap or none, whatever the method's usual error."]}, "run_times": {"relaxation_and_ground_state": ["The learned potential PET-MAD, first guess at the structure, which DFT may not use (12 atoms): 19 s on 4 vCPUs (AMD EPYC).", "r²SCAN+rVV10 single point, 3 runs (12 atoms): from 13 s (36 k-points, light settings) to 38 s (24 k-points, spin-polarised) on 4 vCPUs (Intel Xeon), summing to 65 s.", "r²SCAN+rVV10 single point, 2 runs (12 atoms): 10 s (96 k-points) and 35 s (128 k-points) on 16 vCPUs (Intel Xeon).", "r²SCAN+rVV10 relaxation (12 atoms, 54 k-points, 5 steps): 12 s on 16 vCPUs (Intel Xeon).", "r²SCAN+rVV10 single point (12 atoms, 36 k-points, spin-polarised, light settings): 58 s on 4 vCPUs (Intel Xeon).", "r²SCAN+rVV10 single point with band energies, 3 runs (12 atoms, 60 k-points): from 8 s (bands at 20 k-points) to 16 s (bands at 130 k-points) on 16 vCPUs (Intel Xeon), summing to 35 s.", "r²SCAN+rVV10+SOC single point with band energies, 2 runs (12 atoms, 36 k-points): 17 s (bands at 13 k-points) and 23 s (with a search for the band edges over many further k-points) on 16 vCPUs (Intel Xeon).", "Together these used 45 vCPU-minutes."]}}